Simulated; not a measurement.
{"formula": "Zr3RhPd2Al3", "space_group": "P-62m", "property": "phonon-limited electrical resistivity", "method": {"name": "An attempt at harmonic phonons and their coupling to the electrons by linear response in r²SCAN, without spin–orbit coupling", "program": "dft", "known_error": "In our tests, several metals that have been made had an imaginary phonon in PBEsol, and of the 48 that didn't, three had one in r²SCAN."}, "structure": {"cell": {"a": 7.042, "c": 3.68}, "sites": [["Zr", "3f", 0.4058, 0, 0], ["Rh", "1a", 0, 0, 0], ["Pd", "2d", "1/3", "2/3", 0.5], ["Al", "3g", 0.7505, 0, 0.5]], "relaxed_in": "r²SCAN", "starting_structure": "a calculated one from the Open Quantum Materials Database"}, "values": {"resistivity_300K_microohm_cm": null}, "ground_state": {"method": "r²SCAN", "program": "dft", "energy_above_hull_meV_per_atom": 16, "magnetic_order": "none"}, "notes_on_the_results": {"notes": ["No value is given. In r²SCAN it has an imaginary harmonic phonon, of 10.6i meV at q = (0.5, 0, 0.5) in the reciprocal axes of the cell that is given. The crystal may distort, or be held by its atoms' own motion, or the functional may be wrong. In that phonon, Al has 54% of the atoms' mean square displacement and Rh 42%. That displacement is 56% in the plane of a and b and 44% along c. Of the mean square motion between Al and its nearest neighbours (Pd and Rh), 10% is along the bonds and the rest across them. For the linear response, the crystal was first relaxed again in r²SCAN, where its volume is the same and its cell's proportions change by 2%."]}, "run_times": {"this_property": ["r²SCAN single point, 2 runs (9 atoms): 15 s (96 k-points) and 23 s (686 k-points) on 4 vCPUs (Intel Xeon).", "r²SCAN relaxation (9 atoms, 270 k-points, 5 steps): 28 s on 4 vCPUs (Intel Xeon).", "r²SCAN DFPT electron–phonon coupling with its ground state, Boltzmann resistivity and Eliashberg equations, stopped early after an imaginary phonon (9 atoms, 128 k-points, 16-point q-mesh): 2.0 min on 60 vCPUs (AMD EPYC).", "Together these used 2.0 vCPU-hours."]}}